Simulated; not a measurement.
{"formula": "Sr3YAl8", "space_group": "R3m", "property": "plasma frequency and Fermi velocity", "method": {"name": "r²SCAN", "program": "The DFT code and BoltzTraP2 26.3.1", "known_error": "In our tests on 28 metals, its plasma frequencies missed the measured ones by 13% in the median and were mostly too high, most of all in the magnets Fe and FeSn, at 1.7 and 2.6 times the measured."}, "notes": ["BoltzTraP2 interpolated the bands from 98 irreducible k-points. The sums over the Fermi surface are at 300 K, without spin–orbit coupling. The plasma frequency is Drude's, unscreened. All electrons are taken to have one mean free path λ, which isn't calculated. Correlations that make electrons heavier are left out."], "values": {"plasma_frequency_eV": 4.18, "rms_fermi_velocity_1e5_m_per_s": 6.16, "resistivity_times_mean_free_path_1e-16_ohm_m2": 17.8, "lowest_plasma_frequency_eV": 3.63, "highest_plasma_frequency_eV": 4.43, "resistivity_times_mean_free_path_along_best_axis_1e-16_ohm_m2": 16.0, "resistivity_times_mean_free_path_along_worst_axis_1e-16_ohm_m2": 22.9}, "structure": {"cell": {"a": 5.768, "c": 28.16}, "sites": [["Sr", "3a", 0, 0, 0], ["Sr", "3a", 0, 0, 0.1245], ["Sr", "3a", 0, 0, 0.499], ["Y", "3a", 0, 0, 0.6243], ["Al", "3a", 0, 0, 0.3118], ["Al", "3a", 0, 0, 0.8117], ["Al", "9b", 0.166, 0.834, 0.8975], ["Al", "9b", 0.1683, 0.8317, 0.393]], "relaxed_in": "r²SCAN", "starting_structure": "a calculated one, made by putting other elements into a structure from the Materials Project or the Crystallography Open Database and relaxing it with the learned potential PET-OMat"}, "ground_state": {"method": "r²SCAN", "program": "dft", "energy_above_hull_meV_per_atom": 37, "magnetic_order": "none"}, "notes_on_the_results": {"notes": ["The plasma frequency is 4.43 eV in the ab plane and 3.63 along c, with a root mean square of 4.18. On their own k-mesh, these sums have 0.40 states per eV and atom at the Fermi level.", "The resistivity times λ is 16.0 × 10⁻¹⁶ Ω m² in the ab plane and 22.9 along c, with a harmonic mean of 17.8."]}, "run_times": {"this_property": ["r²SCAN single point with band energies (12 atoms, 196 k-points, bands at 35 k-points): 17 s on 4 vCPUs (AMD EPYC).", "r²SCAN single point with band energies, 2 runs (12 atoms, 196 k-points): 10 s (bands at 98 k-points) and 17 s (bands at 320 k-points) on 16 vCPUs (AMD EPYC).", "BoltzTraP2, band interpolation and Boltzmann transport, 2 runs (12 atoms, 7 bands): 5 s (35 irreducible k-points) and 5 s (98 irreducible k-points) on 4 vCPUs (Intel Xeon).", "Together these used 9.0 vCPU-minutes."]}}